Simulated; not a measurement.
{"material": "Ni(001) on N-ended TaN(10−12) (tungsten carbide structure)", "family": "metal films on conducting carbides and nitrides", "design": {"metal": "Ni(001)", "substrate": "theta-TaN(10-12):N"}, "interface": "Ni(001) on N-ended TaN(10−12) (tungsten carbide structure)", "metal_structure": "fcc", "model": "A clean film on a clean face, at 0 K. It is strained to a common cell with at least six of its atoms to a layer, and never to a smaller one or a multiple of that, even where the two lattices match, so it usually meets the face at many different sites. The work of adhesion is the work to part them, or twice the metal's surface energy if that is less. The contact angle follows from it by the Young–Dupré equation.", "method": "r²SCAN+rVV10 with PAW at 450 eV, in the DFT code. The learned potential PET-MAD searched for the face's reconstruction and the film's placing, and DFT relaxed the lowest that it found, with the ceramic's lower half held and the film's outer layers rigid. There is no dipole correction. Each material's crystal and surface energy, and an insulator's band edges, were calculated once beforehand, and aren't among this design's timed runs.", "check_against_measurements": {"summary": "The work of adhesion was compared with published wetting, mostly read at second hand (Samsonov 1980, Xiao 1996, Nicholas 1998, Frage 2002, and others). Nearly all is of liquid drops, whose works were divided by 0.78, the median ratio of the liquids' measured tensions to the calculated surface energies. Only six pairs on these crystals were scored, too few for a verdict. Changes between Ag, Cu, Co and Ni on TiN were 0.89 J/m² off, against 1.68 for predicting none. The one change of substrate was 2.7 J/m² off, against a single doubtful angle for Co on ZrN, so the least change is supported only for a change of metal. On TiN and TiC, Ag, Cu, Co and Sn came out 0.5 to 1.2 J/m² too high. Pairs that reacted in the laboratory or were disputed were left out, though some are allowed here, such as Co on TiC. The angle was not scored, and the height is unchecked. Those six are all on the rock salt structure. Two that were found later, Cu on Mo₂C and Ag on Ti₂SnC, were missed by 0.1 and 0.2 J/m². The second was calculated to wet fully, so its value is just twice silver's surface energy. The other structures are unchecked, as are films of Sb, Bi and compounds.", "properties": {"work of adhesion": {"bar": "missed, with an error in a change of 1.30 J/m² where at most 0.45 was allowed, on 4 independent changes where 8 were needed", "least_change_taken_as_resolved": "1.5 J/m²"}}}, "known_limit": "The work to part is the strained film's, while the metal's surface energy is the unstrained one. The contact angle, the cap on the work of adhesion and any interface energy therefore mix the two, and may be biased where the strain changes the film's area by over 5%, as it does in this cell. The size of that bias wasn't calculated.", "warnings": ["This face's ending names its highest atoms, or an ionic crystal's highest cation, which needn't make up its whole outer plane.", "The pair was screened for reactions by a potential with no spin, which can miss this metal's."], "caution": "Some of these results are doubtful; see the notes after them.", "work_of_adhesion_J_per_m2": 2.91, "work_to_part_J_per_m2": 2.91, "work_to_part_before_sides_relax_J_per_m2": 3.89, "work_to_part_by_PET_MAD_J_per_m2": 2.67, "given_back_as_sides_relax_J_per_m2": {"film": 0.27, "ceramic": 0.71}, "contact_angle_degrees": 90, "metal_surface_energy_J_per_m2": 2.91, "ceramic_surface_energy_mean_of_both_faces_J_per_m2": 3.75, "first_layer_above_highest_ceramic_atom_angstrom": 1.46, "first_layer_to_nearest_ceramic_atom": {"Ni–N": {"least_angstrom": 1.86, "mean_angstrom": 2.29, "film_atoms": 15, "film_atoms_near_the_least": 10, "near_means_within_angstrom": 0.35}, "Ni–Ta": {"least_angstrom": 2.45, "mean_angstrom": 2.77, "film_atoms": 15, "film_atoms_near_the_least": 10, "near_means_within_angstrom": 0.35}}, "in_the_top_angstrom_of_a_cell_of_the_bare_face": "1 N and 1 Ta", "area_angstrom2": 85.5, "film_principal_strains": [0.015, -0.0655], "angle_as_laid_between_film_shortest_in_plane_bond_and_face_shortest_repeat_degrees": 9.4, "k_mesh": [3, 3, 1], "crystals": ["TaN is indexed in P-6m2, with a = 2.930 Å, c = 2.880 Å, as DFT relaxed it. It started from the Crystallography Open Database's entry 1538016, which PET-MAD relaxed first."], "structure_relaxed_by_PET_MAD": {"cell_angstrom": [[2.585, 7.855, 0.0], [-9.159, 5.237, 0.0], [0.0, 0.0, 25.93]], "elements": ["N", "N", "N", "N", "N", "Ta", "Ta", "Ta", "Ta", "Ta", "N", "N", "N", "N", "N", "Ta", "Ta", "Ta", "Ta", "Ta", "N", "N", "N", "N", "N", "Ta", "Ta", "Ta", "Ta", "Ta", "N", "N", "N", "N", "N", "Ta", "Ta", "Ta", "Ta", "Ta", "N", "N", "N", "N", "N", "Ta", "Ta", "Ta", "Ta", "Ta", "N", "N", "N", "N", "N", "Ta", "Ta", "Ta", "Ta", "Ta", "N", "N", "N", "N", "N", "Ta", "Ta", "Ta", "Ta", "Ta", "Ni", "Ni", "Ni", "Ni", "Ni", "Ni", "Ni", "Ni", "Ni", "Ni", "Ni", "Ni", "Ni", "Ni", "Ni", "Ni", "Ni", "Ni", "Ni", "Ni", "Ni", "Ni", "Ni", "Ni", "Ni", "Ni", "Ni", "Ni", "Ni", "Ni", "Ni", "Ni", "Ni", "Ni", "Ni", "Ni", "Ni", "Ni", "Ni", "Ni", "Ni", "Ni", "Ni", "Ni", "Ni", "Ni", "Ni", "Ni", "Ni", "Ni", "Ni", "Ni", "Ni", "Ni", "Ni", "Ni", "Ni", "Ni", "Ni", "Ni"], "positions_angstrom": [[-0.889, 1.219, 13.588], [-6.076, 11.635, 13.559], [-4.831, 9.091, 13.577], [-3.436, 6.443, 13.593], [-2.152, 3.856, 13.575], [-6.719, 9.718, 12.951], [-5.375, 7.12, 12.973], [-4.089, 4.516, 12.935], [-2.687, 1.962, 12.878], [1.186, 7.14, 12.989], [-7.198, 6.206, 12.317], [-5.897, 3.595, 12.332], [-2.004, 8.844, 12.412], [-0.654, 6.237, 12.323], [0.638, 3.598, 12.291], [0.059, 1.671, 11.732], [-5.203, 12.138, 11.73], [-3.902, 9.514, 11.743], [-2.579, 6.895, 11.757], [-1.252, 4.302, 11.739], [-5.9, 8.495, 11.221], [-4.588, 5.888, 11.224], [-3.274, 3.288, 11.205], [0.633, 8.525, 11.214], [-7.214, 11.124, 11.221], [-7.817, 9.187, 10.359], [-6.498, 6.568, 10.372], [-5.188, 3.95, 10.369], [-1.294, 9.189, 10.389], [0.029, 6.578, 10.38], [-8.465, 5.587, 9.987], [-4.565, 10.818, 9.99], [-3.243, 8.204, 10.006], [-1.932, 5.589, 9.993], [-0.62, 2.969, 9.983], [-5.17, 8.878, 9.161], [-3.856, 6.26, 9.161], [-2.541, 3.642, 9.161], [-1.226, 1.024, 9.161], [-6.485, 11.497, 9.161], [-7.111, 7.904, 8.696], [-5.796, 5.286, 8.696], [-4.482, 2.667, 8.696], [-0.582, 7.904, 8.696], [0.733, 5.286, 8.696], [0.098, 3.328, 7.897], [-7.745, 5.946, 7.897], [-3.846, 11.183, 7.897], [-2.531, 8.564, 7.897], [-1.216, 5.946, 7.897], [-4.475, 7.588, 7.48], [-3.16, 4.969, 7.48], [-1.846, 2.351, 7.48], [2.054, 7.588, 7.48], [-5.79, 10.206, 7.48], [-6.435, 8.243, 6.587], [-5.12, 5.625, 6.587], [-3.806, 3.007, 6.587], [0.094, 8.243, 6.587], [1.409, 5.625, 6.587], [-8.404, 7.255, 6.297], [-7.089, 4.637, 6.297], [-3.189, 9.873, 6.297], [-1.874, 7.255, 6.297], [-0.56, 4.637, 6.297], [-1.208, 2.67, 5.5], [-9.052, 5.289, 5.5], [-5.152, 10.525, 5.5], [-3.837, 7.907, 5.5], [-2.522, 5.289, 5.5], [-8.892, 14.22, 15.171], [-9.77, 16.523, 15.119], [-10.66, 18.863, 15.203], [-6.19, 12.651, 15.116], [-6.597, 15.038, 15.068], [-7.521, 17.394, 15.007], [-8.445, 19.769, 14.879], [-11.142, 14.275, 14.426], [-12.125, 16.297, 15.053], [-3.818, 13.226, 14.97], [-4.262, 15.514, 15.072], [-5.18, 17.655, 15.192], [-8.607, 11.931, 15.264], [-1.78, 16.045, 15.144], [-5.293, 10.42, 15.001], [-9.967, 12.948, 16.886], [-10.626, 15.187, 16.812], [-11.353, 17.482, 16.926], [-6.89, 11.216, 16.917], [-7.548, 13.501, 16.945], [-8.245, 15.807, 16.894], [-9.014, 18.09, 16.865], [-9.691, 20.37, 16.916], [-3.777, 9.574, 16.9], [-4.543, 11.79, 16.858], [-5.212, 14.039, 16.854], [-5.904, 16.275, 16.926], [-6.7, 18.491, 16.98], [-2.896, 14.552, 16.889], [-3.53, 16.84, 16.892], [-9.103, 14.376, 18.697], [-9.807, 16.645, 18.697], [-10.511, 18.914, 18.697], [-6.05, 12.63, 18.697], [-6.754, 14.899, 18.697], [-7.458, 17.168, 18.697], [-8.163, 19.438, 18.697], [-11.452, 13.852, 18.697], [-12.156, 16.121, 18.697], [-3.702, 13.154, 18.697], [-4.406, 15.423, 18.697], [-5.11, 17.692, 18.697], [-8.399, 12.106, 18.697], [-2.057, 15.946, 18.697], [-5.346, 10.361, 18.697], [-9.925, 12.979, 20.43], [-10.63, 15.248, 20.43], [-11.334, 17.518, 20.43], [-6.873, 11.234, 20.43], [-7.577, 13.503, 20.43], [-8.281, 15.772, 20.43], [-8.985, 18.041, 20.43], [-9.689, 20.31, 20.43], [-3.82, 9.488, 20.43], [-4.524, 11.757, 20.43], [-5.228, 14.026, 20.43], [-5.932, 16.296, 20.43], [-6.636, 18.565, 20.43], [-2.879, 14.55, 20.43], [-3.583, 16.819, 20.43]]}, "structure_relaxed_by_DFT": {"cell_angstrom": [[2.585, 7.855, 0.0], [-9.159, 5.237, 0.0], [0.0, 0.0, 25.93]], "elements": ["N", "N", "N", "N", "N", "Ta", "Ta", "Ta", "Ta", "Ta", "N", "N", "N", "N", "N", "Ta", "Ta", "Ta", "Ta", "Ta", "N", "N", "N", "N", "N", "Ta", "Ta", "Ta", "Ta", "Ta", "N", "N", "N", "N", "N", "Ta", "Ta", "Ta", "Ta", "Ta", "N", "N", "N", "N", "N", "Ta", "Ta", "Ta", "Ta", "Ta", "N", "N", "N", "N", "N", "Ta", "Ta", "Ta", "Ta", "Ta", "N", "N", "N", "N", "N", "Ta", "Ta", "Ta", "Ta", "Ta", "Ni", "Ni", "Ni", "Ni", "Ni", "Ni", "Ni", "Ni", "Ni", "Ni", "Ni", "Ni", "Ni", "Ni", "Ni", "Ni", "Ni", "Ni", "Ni", "Ni", "Ni", "Ni", "Ni", "Ni", "Ni", "Ni", "Ni", "Ni", "Ni", "Ni", "Ni", "Ni", "Ni", "Ni", "Ni", "Ni", "Ni", "Ni", "Ni", "Ni", "Ni", "Ni", "Ni", "Ni", "Ni", "Ni", "Ni", "Ni", "Ni", "Ni", "Ni", "Ni", "Ni", "Ni", "Ni", "Ni", "Ni", "Ni", "Ni", "Ni"], "positions_angstrom": [[-0.933, 1.18, 13.586], [-6.094, 11.602, 13.539], [-4.834, 9.063, 13.552], [-3.468, 6.448, 13.551], [-2.183, 3.846, 13.558], [-6.699, 9.714, 12.929], [-5.374, 7.122, 12.953], [-4.082, 4.53, 12.927], [-2.658, 1.98, 12.854], [1.208, 7.132, 12.96], [-7.186, 6.21, 12.316], [-5.888, 3.594, 12.344], [-1.992, 8.847, 12.39], [-0.648, 6.251, 12.342], [0.654, 3.608, 12.297], [0.08, 1.684, 11.717], [-5.191, 12.148, 11.714], [-3.886, 9.518, 11.72], [-2.563, 6.9, 11.722], [-1.231, 4.309, 11.723], [-5.889, 8.503, 11.211], [-4.574, 5.89, 11.213], [-3.26, 3.296, 11.201], [0.647, 8.532, 11.208], [-7.201, 11.133, 11.212], [-7.809, 9.192, 10.359], [-6.494, 6.572, 10.369], [-5.183, 3.954, 10.37], [-1.282, 9.193, 10.382], [0.039, 6.581, 10.377], [-8.451, 5.598, 9.997], [-4.552, 10.828, 10.005], [-3.234, 8.206, 10.011], [-1.915, 5.594, 10.005], [-0.606, 2.975, 9.994], [-5.17, 8.878, 9.161], [-3.856, 6.26, 9.161], [-2.541, 3.642, 9.161], [-1.226, 1.024, 9.161], [-6.485, 11.497, 9.161], [-7.111, 7.904, 8.696], [-5.796, 5.286, 8.696], [-4.482, 2.667, 8.696], [-0.582, 7.904, 8.696], [0.733, 5.286, 8.696], [0.098, 3.328, 7.897], [-7.745, 5.946, 7.897], [-3.846, 11.183, 7.897], [-2.531, 8.564, 7.897], [-1.216, 5.946, 7.897], [-4.475, 7.588, 7.48], [-3.16, 4.969, 7.48], [-1.846, 2.351, 7.48], [2.054, 7.588, 7.48], [-5.79, 10.206, 7.48], [-6.435, 8.243, 6.587], [-5.12, 5.625, 6.587], [-3.806, 3.007, 6.587], [0.094, 8.243, 6.587], [1.409, 5.625, 6.587], [-8.404, 7.255, 6.297], [-7.089, 4.637, 6.297], [-3.189, 9.873, 6.297], [-1.874, 7.255, 6.297], [-0.56, 4.637, 6.297], [-1.208, 2.67, 5.5], [-9.052, 5.289, 5.5], [-5.152, 10.525, 5.5], [-3.837, 7.907, 5.5], [-2.522, 5.289, 5.5], [-8.973, 14.221, 15.181], [-9.789, 16.537, 15.127], [-10.599, 18.886, 15.206], [-6.173, 12.633, 15.107], [-6.591, 15.0, 15.042], [-7.504, 17.388, 14.98], [-8.375, 19.795, 14.845], [-11.198, 14.29, 14.384], [-12.146, 16.29, 15.063], [-3.771, 13.248, 14.987], [-4.276, 15.521, 15.079], [-5.174, 17.659, 15.209], [-8.547, 11.957, 15.301], [-1.823, 16.012, 15.15], [-5.326, 10.378, 15.038], [-9.961, 12.932, 16.904], [-10.618, 15.181, 16.823], [-11.343, 17.476, 16.921], [-6.88, 11.215, 16.92], [-7.551, 13.502, 16.928], [-8.236, 15.8, 16.872], [-8.997, 18.08, 16.866], [-9.671, 20.367, 16.907], [-3.784, 9.561, 16.895], [-4.536, 11.786, 16.846], [-5.215, 14.034, 16.844], [-5.918, 16.266, 16.917], [-6.695, 18.484, 16.966], [-2.881, 14.536, 16.889], [-3.541, 16.828, 16.901], [-9.097, 14.37, 18.699], [-9.801, 16.639, 18.699], [-10.505, 18.908, 18.699], [-6.044, 12.624, 18.699], [-6.748, 14.894, 18.699], [-7.452, 17.163, 18.699], [-8.156, 19.432, 18.699], [-11.446, 13.846, 18.699], [-12.15, 16.115, 18.699], [-3.695, 13.148, 18.699], [-4.4, 15.417, 18.699], [-5.104, 17.686, 18.699], [-8.393, 12.101, 18.699], [-2.051, 15.941, 18.699], [-5.34, 10.355, 18.699], [-9.919, 12.973, 20.432], [-10.623, 15.243, 20.432], [-11.328, 17.512, 20.432], [-6.866, 11.228, 20.432], [-7.571, 13.497, 20.432], [-8.275, 15.766, 20.432], [-8.979, 18.035, 20.432], [-9.683, 20.305, 20.432], [-3.814, 9.482, 20.432], [-4.518, 11.752, 20.432], [-5.222, 14.021, 20.432], [-5.926, 16.29, 20.432], [-6.63, 18.559, 20.432], [-2.873, 14.544, 20.432], [-3.577, 16.814, 20.432]]}, "notes_on_the_results": {"warnings": ["Some of the ceramic's atoms have moments in the joined cell, so its bare slab was relaxed with spin too, from those moments. That lowered it by 0.09 J/m², with moments that ended at up to 0.20 μB. The work to part allows for this, though only roughly, since the two cells' moments needn't be arranged alike. The ceramic's surface energy doesn't."]}, "run_times": ["search of a film's placings with PET-MAD (130 atoms): 155 s on 16 vCPUs (AMD EPYC).", "r²SCAN+rVV10 relaxation of a slab (130 atoms): 1,280 s on 60 vCPUs (Intel Xeon).", "r²SCAN+rVV10 relaxation of a slab, 5 runs (60 to 70 atoms): 48 to 2,222 s each on 16 vCPUs (AMD EPYC)."]}